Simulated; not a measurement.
{"series": "Ions by the loss of Cp from MoCpCl(CO)ₙ, in the gas", "what_changes": "the number of CO ligands, n", "about": "These values are gathered from the members' own records, and the series may have further members that aren't given here. A pair of members is compared in the methods that have both. The methods disagree on it if two put it in opposite orders, each by more than any stated margin, and it's otherwise too close to tell if one is within that margin. Signs are counted likewise. A percentage is null where the mean size is within the margin. Agreement between methods doesn't show that they're right.", "quantities": [{"quantity": "the threshold at 0 K of dissociative attachment, with the electron on what is lost, in eV", "methods_and_checks": ["A threshold is the least energy that an electron has to bring for the parts at rest, with no barrier or resonance calculated, and a negative one means that the step gives out energy. Single points in PySCF, in a triple-zeta basis with diffuse functions (quadruple zeta for CCSD(T)), on ωB97X-D3(BJ) structures, with a shared spin–orbit shift and, unless the value is vertical, zero-point energy. A member may never have been made. Each ion has the lowest form that any start reached. Other isomers weren't searched for, and may lie lower. Thresholds of attachment aren't checked against measurements."], "members": [{"member": "e⁻ + MoCpCl → MoCl + Cp⁻", "ωB97M-V": 2.05, "PBE0-D3(BJ)": 2.0, "r²SCAN-D4": 1.91, "B2GP-PLYP-D3(BJ)": 2.29, "CCSD(T)": 2.22}, {"member": "e⁻ + MoCpCl(CO) → MoCl(CO) + Cp⁻", "ωB97M-V": 1.98, "PBE0-D3(BJ)": 1.99, "r²SCAN-D4": 1.99, "B2GP-PLYP-D3(BJ)": 2.27, "CCSD(T)": 2.15}, {"member": "e⁻ + MoCpCl(CO)2 → MoCl(CO)2 + Cp⁻", "note": "The methods disagree on the spin of MoCl(CO)2: the doublet is lower in B2GP-PLYP-D3(BJ), by up to 0.02 eV. The relaxed MoCl(CO)2 is taken as the quartet in every method. The triplet of MoCpCl(CO)2 lies too close to its singlet to be sure of its spin.", "ωB97M-V": 2.19, "PBE0-D3(BJ)": 2.18, "r²SCAN-D4": 2.19, "B2GP-PLYP-D3(BJ)": 2.61}, {"member": "e⁻ + MoCpCl(CO)3 → MoCl(CO)3 + Cp⁻", "ωB97M-V": 1.67, "PBE0-D3(BJ)": 1.56, "r²SCAN-D4": 1.43, "B2GP-PLYP-D3(BJ)": 1.82}], "agreement": {"margin": 0.05, "all methods": {"on_each_member's_sign": {"agree": 4, "disagree": 0}, "on_each_pair's_order": {"agree": 5, "disagree": 1}}, "PBE0-D3(BJ) against ωB97M-V": {"on_each_member's_sign": {"agree": 4, "disagree": 0}, "on_each_pair's_order": {"agree": 5, "disagree": 0, "too_close_to_tell": 1}, "mean_difference": -0.04, "mean_absolute_difference_as_percent_of_the_mean_size": 2.3, "mean_absolute_difference_in_changes_between_members_as_percent_of_their_mean_size": 24.5}, "r²SCAN-D4 against ωB97M-V": {"on_each_member's_sign": {"agree": 4, "disagree": 0}, "on_each_pair's_order": {"agree": 5, "disagree": 1}, "mean_difference": -0.0925, "mean_absolute_difference_as_percent_of_the_mean_size": 4.9, "mean_absolute_difference_in_changes_between_members_as_percent_of_their_mean_size": 54.6}, "B2GP-PLYP-D3(BJ) against ωB97M-V": {"on_each_member's_sign": {"agree": 4, "disagree": 0}, "on_each_pair's_order": {"agree": 5, "disagree": 0, "too_close_to_tell": 1}, "mean_difference": 0.275, "mean_absolute_difference_as_percent_of_the_mean_size": 13.9, "mean_absolute_difference_in_changes_between_members_as_percent_of_their_mean_size": 52.8}, "CCSD(T) against ωB97M-V": {"on_each_member's_sign": {"agree": 2, "disagree": 0}, "on_each_pair's_order": {"agree": 1, "disagree": 0}, "mean_difference": 0.17, "mean_absolute_difference_as_percent_of_the_mean_size": 8.4, "mean_absolute_difference_in_changes_between_members_as_percent_of_their_mean_size": 0.0}}}, {"quantity": "the threshold at 0 K of dissociative ionisation, in eV", "methods_and_checks": ["A threshold is the least energy that an electron has to bring for the parts at rest, with no barrier or resonance calculated, and a negative one means that the step gives out energy. Single points in PySCF, in a triple-zeta basis with diffuse functions (quadruple zeta for CCSD(T)), on ωB97X-D3(BJ) structures, with a shared spin–orbit shift and, unless the value is vertical, zero-point energy. A member may never have been made. Each ion has the lowest form that any start reached. Other isomers weren't searched for, and may lie lower. The check that follows covers only the members that are marked as within it. On 16 measured thresholds of dissociative ionisation (of halomethanes, three hydrides and three carbonyls), ωB97M-V is off by a mean of 0.25 eV (2.1%), which passes the limit of 3% that was set beforehand, as do its trends."], "members": [{"member": "e⁻ + MoCpCl → MoCl⁺ + Cp + 2 e⁻", "ωB97M-V": 11.83, "PBE0-D3(BJ)": 11.87, "r²SCAN-D4": 11.91, "B2GP-PLYP-D3(BJ)": 12.16, "CCSD(T)": 12.18}, {"member": "e⁻ + MoCpCl(CO) → MoCl(CO)⁺ + Cp + 2 e⁻", "note": "CCSD(T) is unsure, since its triples move it by 0.69 eV for this value.", "ωB97M-V": 11.69, "PBE0-D3(BJ)": 11.8, "r²SCAN-D4": 11.84, "B2GP-PLYP-D3(BJ)": 12.08, "CCSD(T)": 12.02}, {"member": "e⁻ + MoCpCl(CO)2 → MoCl(CO)2⁺ + Cp + 2 e⁻", "note": "The triplet of MoCpCl(CO)2 lies too close to its singlet to be sure of its spin. The quintet of MoCl(CO)2⁺ lies too close to its triplet to be sure of its spin.", "ωB97M-V": 11.77, "PBE0-D3(BJ)": 11.83, "r²SCAN-D4": 11.79, "B2GP-PLYP-D3(BJ)": 12.32}, {"member": "e⁻ + MoCpCl(CO)3 → MoCl(CO)3⁺ + Cp + 2 e⁻", "ωB97M-V": 11.59, "PBE0-D3(BJ)": 11.72, "r²SCAN-D4": 11.64, "B2GP-PLYP-D3(BJ)": 12.17}], "agreement": {"margin": 0.05, "all methods": {"on_each_member's_sign": {"agree": 4, "disagree": 0}, "on_each_pair's_order": {"agree": 2, "disagree": 2, "too_close_to_tell": 2}}, "PBE0-D3(BJ) against ωB97M-V": {"on_each_member's_sign": {"agree": 4, "disagree": 0}, "on_each_pair's_order": {"agree": 4, "disagree": 0, "too_close_to_tell": 2}, "mean_difference": 0.085, "mean_absolute_difference_as_percent_of_the_mean_size": 0.7, "mean_absolute_difference_in_changes_between_members_as_percent_of_their_mean_size": 40.0}, "r²SCAN-D4 against ωB97M-V": {"on_each_member's_sign": {"agree": 4, "disagree": 0}, "on_each_pair's_order": {"agree": 5, "disagree": 0, "too_close_to_tell": 1}, "mean_difference": 0.075, "mean_absolute_difference_as_percent_of_the_mean_size": 0.6, "mean_absolute_difference_in_changes_between_members_as_percent_of_their_mean_size": 52.5}, "B2GP-PLYP-D3(BJ) against ωB97M-V": {"on_each_member's_sign": {"agree": 4, "disagree": 0}, "on_each_pair's_order": {"agree": 3, "disagree": 2, "too_close_to_tell": 1}, "mean_difference": 0.463, "mean_absolute_difference_as_percent_of_the_mean_size": 3.9, "mean_absolute_difference_in_changes_between_members_as_percent_of_their_mean_size": 113.7}, "CCSD(T) against ωB97M-V": {"on_each_member's_sign": {"agree": 2, "disagree": 0}, "on_each_pair's_order": {"agree": 1, "disagree": 0}, "mean_difference": 0.34, "mean_absolute_difference_as_percent_of_the_mean_size": 2.9, "mean_absolute_difference_in_changes_between_members_as_percent_of_their_mean_size": 14.3}}}, {"quantity": "the threshold at 0 K of dissociative attachment, with the electron on what remains, in eV", "methods_and_checks": ["A threshold is the least energy that an electron has to bring for the parts at rest, with no barrier or resonance calculated, and a negative one means that the step gives out energy. Single points in PySCF, in a triple-zeta basis with diffuse functions (quadruple zeta for CCSD(T)), on ωB97X-D3(BJ) structures, with a shared spin–orbit shift and, unless the value is vertical, zero-point energy. A member may never have been made. Each ion has the lowest form that any start reached. Other isomers weren't searched for, and may lie lower. Thresholds of attachment aren't checked against measurements."], "members": [{"member": "e⁻ + MoCpCl → MoCl⁻ + Cp", "note": "The quintet of MoCl⁻ lies too close to its septet to be sure of its spin.", "ωB97M-V": 2.71, "PBE0-D3(BJ)": 2.6, "r²SCAN-D4": 2.42, "B2GP-PLYP-D3(BJ)": 3.05, "CCSD(T)": 2.81}, {"member": "e⁻ + MoCpCl(CO) → MoCl(CO)⁻ + Cp", "ωB97M-V": 2.47, "PBE0-D3(BJ)": 2.28, "r²SCAN-D4": 2.2, "B2GP-PLYP-D3(BJ)": 2.8, "CCSD(T)": 2.5}, {"member": "e⁻ + MoCpCl(CO)2 → MoCl(CO)2⁻ + Cp", "note": "The triplet of MoCpCl(CO)2 lies too close to its singlet to be sure of its spin.", "ωB97M-V": 1.7, "PBE0-D3(BJ)": 1.46, "r²SCAN-D4": 1.34, "B2GP-PLYP-D3(BJ)": 1.75}, {"member": "e⁻ + MoCpCl(CO)3 → MoCl(CO)3⁻ + Cp", "ωB97M-V": 0.23, "PBE0-D3(BJ)": -0.15, "r²SCAN-D4": -0.39, "B2GP-PLYP-D3(BJ)": -0.04}], "agreement": {"margin": 0.05, "all methods": {"on_each_member's_sign": {"agree": 3, "disagree": 1}, "on_each_pair's_order": {"agree": 6, "disagree": 0}}, "PBE0-D3(BJ) against ωB97M-V": {"on_each_member's_sign": {"agree": 3, "disagree": 1}, "on_each_pair's_order": {"agree": 6, "disagree": 0}, "mean_difference": -0.23, "mean_absolute_difference_as_percent_of_the_mean_size": 12.9, "mean_absolute_difference_in_changes_between_members_as_percent_of_their_mean_size": 10.5}, "r²SCAN-D4 against ωB97M-V": {"on_each_member's_sign": {"agree": 3, "disagree": 1}, "on_each_pair's_order": {"agree": 6, "disagree": 0}, "mean_difference": -0.385, "mean_absolute_difference_as_percent_of_the_mean_size": 21.7, "mean_absolute_difference_in_changes_between_members_as_percent_of_their_mean_size": 13.6}, "B2GP-PLYP-D3(BJ) against ωB97M-V": {"on_each_member's_sign": {"agree": 3, "disagree": 0, "too_close_to_tell": 1}, "on_each_pair's_order": {"agree": 6, "disagree": 0}, "mean_difference": 0.112, "mean_absolute_difference_as_percent_of_the_mean_size": 13.9, "mean_absolute_difference_in_changes_between_members_as_percent_of_their_mean_size": 25.7}, "CCSD(T) against ωB97M-V": {"on_each_member's_sign": {"agree": 2, "disagree": 0}, "on_each_pair's_order": {"agree": 1, "disagree": 0}, "mean_difference": 0.065, "mean_absolute_difference_as_percent_of_the_mean_size": 2.5, "mean_absolute_difference_in_changes_between_members_as_percent_of_their_mean_size": 29.2}}}]}